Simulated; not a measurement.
{"formula": "Tl3RuCl7", "space_group": "Cm", "property": "relaxed structure and formation energy", "method": {"name": "r²SCAN+rVV10", "program": "our DFT code"}, "notes": ["DFT took every step of the relaxation. No distortion of lower symmetry was looked for, except any that an order of spins or orbitals brings, so the crystal may be unstable against one.", "The values with spin–orbit coupling rest on a further run, with no atom moved and the spins started along c. All the others leave it out. In our tests on six compounds, our DFT code and VASP differed by 0.01 eV per atom on average in the coupling's effect on the formation energy.", "The hull is built from a list of measured and predicted phases of these elements, in the same method. Most of those were relaxed by a learned potential and then loosely by DFT, which in a few left the potential's cell as it was.", "In our tests the cohesive energies of 22 transition metals missed by 0.4 eV per atom on average, and a compound carries its elements' errors in proportion.", "Without spin–orbit coupling, which lowers free atoms of Tl, Pb, Bi and Po, the cohesive energy is too high.", "A label such as Tl1 counts that element's sites, in the structure's order.", "The formation energy is relative to hcp Tl, hcp Ru and Cl₂ molecules.", "Our list of phases has no other structure of this formula, so none was compared.", "Its gap is called direct or indirect in the zone of the magnetic cell, which is twice as large as the crystal's primitive cell and folds its bands.", "Without a U, the gap in r²SCAN+rVV10 of a compound with moments on an open d shell can be several times too narrow.", "The magnetic orders were compared without spin–orbit coupling, which is strong on Ru, and can change which is lowest.", "r²SCAN+rVV10 can choose the wrong magnetic order, or give one to a crystal that really has none."], "caution": "Some of these results are doubtful; see the notes after them.", "values": {"formation_energy_eV_per_atom": -1.015, "energy_above_hull_meV_per_atom": 80, "cohesive_energy_eV_per_atom": 3.1, "band_gap_eV": 0.4, "gap_is_direct": true, "least_direct_gap_eV": 0.4, "density_g_per_cm3": 5.22, "volume_Å3_per_atom": 27.82, "magnetic_order": "antiferromagnetic", "kind_of_order_is_decided_in_this_method": true, "net_moment_μB_per_formula_unit": 0.0, "formation_energy_with_spin_orbit_eV_per_atom": -0.969, "band_gap_with_spin_orbit_eV": 0.33, "dimensions_of_bonding": 3, "is_polar": true, "nearest_neighbours_Å": {"Ru–Cl": 2.31, "Tl–Cl": 2.78}, "neighbours": {"Tl1": "3 Cl (1 at 2.78, 1 at 3.10 and 1 at 3.28 Å) [TlCl₃, flat, with angles of 70, 87 and 157°; 2 more Cl at 3.60 Å]", "Tl2": "7 Cl at 2.88 to 3.27 Å", "Ru": "6 Cl at 2.31 to 2.36 Å [RuCl₆ octahedron]", "Cl1 and Cl2": "1 Ru at 2.31 to 2.32 Å and 3 Tl at 3.10 to 3.28 Å", "Cl3": "3 Tl (1 at 2.78 and 2 at 2.88 Å)", "Cl4 and Cl5": "1 Ru at 2.34 to 2.36 Å and 2 Tl at 3.11 to 3.27 Å"}, "shortest_distances_of_other_pairs_Å": {"Tl–Tl": 3.92}, "lowest_mixture_of_other_formulas": [{"formula": "Tl2RuCl6", "space_group": "Fm-3m", "share_of_atoms": 0.818, "formation_energy_eV_per_atom": -1.068, "structure_is_from": "Alexandria"}, {"formula": "TlCl", "space_group": "Pm-3m", "share_of_atoms": 0.182, "formation_energy_eV_per_atom": -1.214, "structure_is_from": "the Materials Project"}], "energy_above_that_mixture_meV_per_atom": 80}, "structure": {"cell": {"a": 9.368, "b": 9.817, "c": 7.185, "beta": 112.12}, "sites": [["Tl", "2a", 0, 0, 0], ["Tl", "4b", 0.0262, 0.2529, 0.4333], ["Ru", "2a", 0.5171, 0, 0.9225], ["Cl", "2a", 0.3754, 0, 0.1259], ["Cl", "2a", 0.6565, 0, 0.7148], ["Cl", "2a", 0.9762, 0, 0.6024], ["Cl", "4b", 0.1823, 0.3283, 0.1157], ["Cl", "4b", 0.3613, 0.1735, 0.7239]], "relaxed_in": "r²SCAN+rVV10", "before_relaxation": {"source": "a calculated one from the Alexandria database", "space_group": "Cm", "cell": {"a": 10.325, "b": 9.696, "c": 7.821, "beta": 116.34}, "sites": [["Tl", "2a", 0, 0, 0], ["Tl", "4b", 0.0095, 0.2742, 0.5076], ["Ru", "2a", 0.4954, 0, 0.9902], ["Cl", "2a", 0.3461, 0, 0.1464], ["Cl", "2a", 0.6476, 0, 0.8359], ["Cl", "2a", 0.9505, 0, 0.6112], ["Cl", "4b", 0.1372, 0.325, 0.1954], ["Cl", "4b", 0.3532, 0.1725, 0.776]]}}, "notes_on_the_results": {"notes": ["The crystal's relaxation moved far from the starting structure.", "Through its 3 Cl, Tl1 shares corners with 6 Tl (Tl–Cl–Tl 110 to 119°) and 2 Ru. Through its 7 Cl, Tl2 shares edges with 3 Tl and 2 Ru, and corners with 4 Tl and 2 Ru. Through its 6 Cl, Ru shares edges with 4 Tl, and corners with 6 Tl.", "Started from a learned potential's guess instead, DFT relaxes the crystal into another form, which isn't clearly lower.", "Spin–orbit coupling changes the gap by at most a third, and on average narrows the direct gaps by under a third of the least one, so the bands are taken not to be inverted by it."], "on_the_method": {"known_error": "On compounds with a large volume per atom in our tests, it missed measured formation enthalpies by 0.06 eV per atom and volumes by 1.7% on average. Its competing phases and elements may have used any of our builds. Put on one zero, their energies agreed within 0.13 meV per atom in nine of ten, but about one magnetic run in fifty ended in another state."}}, "run_times": {"relaxation_and_ground_state": ["The learned potential PET-MAD, first guess at the structure, which DFT may not use (11 atoms): 16 s on 4 vCPUs (AMD EPYC).", "Our DFT code, r²SCAN+rVV10 single point, 4 runs (11 atoms): from 23 s (60 k-points, light settings) to 34 s (32 k-points, spin-polarised) on 4 vCPUs (Intel Xeon), summing to 2.0 min.", "Our DFT code, r²SCAN+rVV10 single point, 27 runs (spin-polarised): from 7 s (11 atoms, 96 k-points, light settings) to 61 s (22 atoms, 64 k-points, light settings) on 16 vCPUs, summing to 13 min.", "Our DFT code, r²SCAN+rVV10 relaxation, 11 runs (spin-polarised): from 17 s (11 atoms, 36 k-points, 2 steps) to 3.0 min (11 atoms, 147 k-points, 17 steps) on 16 vCPUs, summing to 11 min.", "Our DFT code, r²SCAN+rVV10 single point with band energies, 4 runs (22 atoms, spin-polarised): from 36 s (72 k-points, bands at 9 k-points) to 2.1 min (72 k-points, bands at 78 k-points) on 16 vCPUs, summing to 4.2 min.", "Our DFT code, r²SCAN+rVV10+SOC single point with band energies, 2 runs (22 atoms, 24 k-points): 41 s (bands at 12 k-points) and 85 s (with a search for the band edges over many further k-points) on 16 vCPUs.", "Together these used 8.4 vCPU-hours."]}}